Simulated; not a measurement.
{"material": "amorphous Si₅₂Al₃₅B₁₃ oxide", "nominal_atomic_percent": {"Al": 12.68, "B": 4.71, "O": 63.77, "Si": 18.84}, "how_its_cells_were_made": "The learned potential PET-MAD-S 1.6 cooled 6 melts of about 101 atoms (starting temperature 4300 to 4500 K) at 120 K/ps, with its pressure corrected to DFT's, to 45% of their starting temperature, and then to 300 K in a few ps. VASP, in r²SCAN+rVV10 without spin, then relaxed each glass's atoms and volume at 0 K. Springs kept the hot anions from pairing. So fast a quench leaves more disorder than a real glass has, and the composition may really crystallise or unmix.", "cell": "Number 3 of 6. One cell's values scatter about the glass's.", "atoms_in_the_cell": {"Al": 12, "B": 4, "O": 62, "Si": 19}, "structure": {"method": "A learned potential's quench, last relaxed in r²SCAN+rVV10 by our DFT code.", "cubic_cell_side_angstrom": 10.868, "positions_angstrom": {"Al": [[6.66, 2.53, 8.1], [3.16, 7.64, 6.53], [5.94, 4.21, 4.06], [6.29, 4.05, 10.41], [7.15, 1.63, 5.49], [8.75, 10.53, 1.24], [6.37, 1.93, 2.29], [6.33, 0.24, 10.19], [4.51, 9.88, 3.78], [2.27, 2.76, 0.72], [2.67, 6.53, 9.35], [1.66, 5.47, 2.2]], "B": [[10.8, 3.83, 1.94], [7.24, 8.54, 0.18], [0.2, 5.52, 10.77], [1.71, 0.03, 3.2]], "O": [[2.89, 4.31, 1.58], [3.54, 1.84, 5.04], [2.49, 6.81, 2.76], [5.71, 1.81, 6.64], [8.42, 7.93, 10.8], [1.36, 5.91, 10.28], [5.31, 3.29, 9.1], [5.19, 3.33, 2.53], [9.89, 5.31, 10.09], [10.55, 8.04, 9.25], [2.92, 10.42, 3.48], [4.69, 8.24, 3.21], [0.86, 10.25, 2.34], [2.79, 2.99, 9.97], [4.11, 9.8, 0.99], [7.12, 1.24, 9.11], [0.7, 5.92, 5.3], [9.83, 3.89, 7.92], [9.22, 6.83, 4.6], [0.17, 5.27, 1.27], [4.98, 4.0, 5.48], [10.82, 8.08, 1.1], [7.15, 3.31, 0.91], [6.43, 9.77, 7.5], [5.28, 0.43, 2.81], [0.66, 2.89, 1.25], [0.32, 8.19, 3.85], [3.44, 2.94, 7.4], [5.15, 5.0, 0.4], [6.98, 5.57, 4.34], [3.59, 5.24, 8.71], [1.24, 1.2, 3.81], [0.66, 4.34, 3.24], [4.72, 5.6, 3.05], [3.03, 1.37, 1.41], [9.81, 10.18, 10.78], [3.47, 7.73, 10.33], [7.59, 4.14, 9.19], [1.88, 7.24, 7.87], [5.51, 1.21, 0.56], [6.02, 7.93, 0.22], [8.18, 1.28, 1.64], [10.63, 8.03, 6.54], [2.44, 9.12, 5.95], [1.17, 9.78, 8.09], [1.4, 3.28, 5.48], [7.23, 9.95, 0.4], [6.91, 2.5, 3.98], [5.13, 9.82, 9.6], [1.57, 0.8, 6.39], [7.24, 8.02, 5.68], [8.18, 5.59, 6.63], [7.69, 10.85, 5.47], [9.45, 3.58, 2.14], [9.21, 9.54, 2.57], [3.62, 6.71, 5.17], [9.38, 2.75, 10.43], [3.71, 10.65, 7.65], [5.3, 9.85, 5.28], [4.42, 8.06, 7.66], [7.84, 2.87, 6.68], [9.77, 3.94, 5.26]], "Si": [[3.68, 3.65, 8.83], [3.87, 6.95, 3.61], [10.67, 7.29, 5.08], [10.73, 8.99, 2.5], [4.6, 8.7, 10.79], [8.9, 4.13, 6.61], [8.67, 2.74, 1.03], [0.41, 4.38, 4.86], [9.22, 4.02, 9.42], [6.76, 9.58, 5.9], [1.92, 1.77, 5.16], [4.49, 4.6, 1.79], [4.31, 0.47, 1.45], [7.8, 6.53, 5.3], [9.95, 8.59, 10.66], [4.39, 2.68, 6.13], [2.24, 10.34, 6.99], [0.58, 8.28, 7.93], [4.89, 9.56, 7.94]]}}, "density": {"method": "The volume that VASP's r²SCAN+rVV10 gave after the learned potential's quench.", "known_error": "It was 4% from the measured density (root mean square) in 45 oxide glasses and dense films.", "g_per_cm3": 2.45}, "thermal_conductivity": {"method": "Calculated by the harmonic theory of Allen and Feldman, in r²SCAN+rVV10 without spin, by our plane-wave PAW DFT code. That relaxed the cell's atoms again at its volume, to 0.003 eV/Å, and found its force constants by perturbation theory, at 500 eV and Γ. They were interpolated to 4×4×4 wavevectors, with the long-ranged forces of the Born charges. A mode's diffusivity sums its couplings to the others by the heat flux, and we gave that sum's delta function a Gaussian's standard deviation of 1.6 meV, which is four spacings of the lower half of the modes. The modes have Bose–Einstein statistics, and the structure is frozen at every temperature. Anharmonicity, the long free paths of sound waves, any electrons' heat and a film's interfaces are left out.", "known_error": "It usually reads low, and it failed its check on films. For about 55 bulk oxide glasses at room temperature, it gave a median 0.8 of the measured value, and 0.65 to 1.1 for eight in ten. About a quarter of those were measured as diffusivities, which we multiplied by our own heat capacities. For 19 oxide and nitride films the median was 0.8 too, but that range was 0.5 to 1.6, and it predicted the changes between one laboratory's films no better than assuming none. In–Zn and In–Ga–Zn oxides read 0.45 to 0.75, and no oxide of Hf or Zr could be checked. Other temperatures are nearly unchecked, and the cold values can be much lower still, as Si₃N₄'s was at 100 K.", "at_300_k_w_per_m_k": 0.907, "along_x_y_and_z_at_300_k_w_per_m_k": [0.886, 0.864, 0.971], "by_temperature_w_per_m_k": {"100 K": 0.423, "150 K": 0.607, "200 K": 0.739, "250 K": 0.835, "300 K": 0.907, "400 K": 1.01, "500 K": 1.07, "600 K": 1.11}}, "dielectric_response": {"method": "Perturbation theory in r²SCAN+rVV10 by our DFT code, on a shifted 2×2×2 mesh, with the ions' part from the harmonic modes at Γ. One soft mode can dominate that part in a cell.", "known_error": "These weren't themselves checked against measurements. In 356 oxide cells both constants were a median 2% above those of a method in VASP, whose static constant erred by about 25% against measured oxides. That one was 1.6 to 1.8 times too high for five of nine films with much La or Zr, and only 0.4 to 0.6 of the four highest measured constants, those of Nb₂O₅, SrTa₂O₆, LaLuO₃ and a bismuth borate.", "electronic_dielectric_constant": 2.33, "static_dielectric_constant": 5.0, "mean_born_charges_e": {"Al": 2.7, "B": 2.29, "O": -1.64, "Si": 3.16}}, "run_times": ["r²SCAN+rVV10 relaxation, perturbation theory with a field and Allen–Feldman sums in our DFT code (97 atoms): 348 s on 16 vCPUs (AMD EPYC)."]}